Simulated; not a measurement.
{"formula": "Li3Mg2US6", "space_group": "C2/m", "property": "orbital make-up of the electronic states", "method": {"name": "r²SCAN, with Löwdin's projections of the states", "program": "our DFT code", "known_error": "In our tests on 61 crystals, our DFT code and VASP agreed within 0.05 eV on a centre and 1 point on a share nine times in ten, but another choice of orbitals often changes a share by 10 to 60% of itself, and typically moves a centre by 0.1 eV, or by 0.3 for an early metal's d and 0.7 for a metal's p."}, "notes": ["Our DFT code projects the states on free atoms' orbitals, made orthogonal by Löwdin's method, and our own script averages over energy, so counts and shares are approximate.", "A shell's centre is the mean energy of the middle 80% of its filled states, over all its element's atoms, and its marks are the means around their 10% and 90% points. Its count includes its share of the bonds, so a formally empty shell has one too.", "Energies are from the valence-band top, and states are counted down to −12 eV, or −17 for U 6d and S 3p. A shell may have gaps between its marks, so its centre is a mean and needn't be a level. Weight in a distant band can pull a mark far out, and the centre too.", "In reality the 5f states of U are much changed by spin–orbit coupling and by correlation, which are left out, so their figures are only a rough guide.", "The shares of the highest filled and the lowest empty state are means over any states that are degenerate with them. Those within 0.3 eV can differ, since a flatter band nearby can outweigh that state.", "The rest of the states lies in shells that aren't named, such as most elements' outer s, or in no orbital, as between the atoms. Most metals' empty p shells aren't projected on, so their neighbours' counts and shares take in part of that weight.", "The d shell of U is wide enough to take in part of the neighbours' states, so its weight in the filled states can be too high.", "The remaining notes are on the crystal's structure and ground state.", "A partly filled 5f shell has several states in r²SCAN, and a calculation can end in one that is up to 0.1 eV per atom above the lowest, with another gap and another ranking of the magnetic orders.", "The ground state's moments on uranium are the spins alone, without the orbital moments that spin–orbit coupling brings. The real moments on uranium, and their order, may be quite different, or they may vanish.", "r²SCAN puts the filled 5f levels of uranium too high and the empty ones too low, so the real gap may be much wider than r²SCAN's.", "With spin–orbit coupling a gap in r²SCAN is usually too narrow, so it needn't be nearer the real one than the gap without.", "r²SCAN can choose the wrong magnetic order, or give one to a crystal that really has none."], "structure": {"cell": {"a": 6.458, "b": 11.184, "c": 6.493, "beta": 109.34}, "sites": [["Li", "2a", 0, 0, 0], ["Li", "4g", 0, 0.3348, 0], ["Mg", "4h", 0, 0.1669, 0.5], ["U", "2d", 0, 0.5, 0.5], ["S", "4i", 0.247, 0, 0.7416], ["S", "8j", 0.2474, 0.3333, 0.7436]], "relaxed_in": "r²SCAN", "starting_structure": "a calculated one from the Alexandria database"}, "values": {"filled_shells": {"U 6d": {"electrons_per_atom": 2.7, "centre_eV": null, "lower_mark_eV": null, "upper_mark_eV": -1.8}, "U 5f": {"electrons_per_atom": 2.8, "centre_eV": -0.92, "lower_mark_eV": -2.5, "upper_mark_eV": 0.0}, "S 3p": {"electrons_per_atom": 4.9, "centre_eV": -2.13, "lower_mark_eV": -3.8, "upper_mark_eV": -0.9}}, "shares_within_0.3_eV_of_the_valence_band_top_percent": {"U 5f": 99, "S 3p": 1}, "shares_within_0.3_eV_of_the_conduction_band_bottom_percent": {"U 5f": 73, "S 3p": 22, "the rest": 5}, "shares_of_the_highest_filled_state_percent": {"U 5f": 99, "S 3p": 1}, "shares_of_the_lowest_empty_state_percent": {"U 5f": 69, "S 3p": 24, "the rest": 6}}, "ground_state": {"method": "r²SCAN", "program": "our DFT code", "energy_above_hull_meV_per_atom": 0, "magnetic_order": "antiferromagnetic"}, "notes_on_the_results": {"notes": ["Part of U 6d lies far down, among the s bands, which pull its lower mark down to −12.1 eV, and can pull its centre too, which comes out at −4.85 eV, so neither is given as a value."]}, "run_times": {"this_property": ["Our DFT code, r²SCAN single point with density of states (24 atoms, 75 k-points, 500-point k-mesh for the density of states, spin-polarised): 2.3 min on 16 vCPUs (Intel Xeon)."]}}